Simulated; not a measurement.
{"formula": "HfGeO4", "space_group": "I4_1/a", "property": "relaxed structure and ground state", "method": {"name": "r²SCAN0", "program": "dft", "in_general": "The crystal is relaxed with density functional theory in a plane-wave PAW code, using r²SCAN0, a hybrid of r²SCAN with a quarter of exact exchange, with spin. DFT starts from a learned potential's guess (PET-MAD or PET-OMat) where that lies near the starting structure, and from the starting structure too where the guess goes far. A few collinear magnetic orders are tried wherever a moment survives, and the relaxation keeps the starting symmetry unless such an order lowers it. All this is at 0 K, for perfectly ordered crystals, without zero-point energy, spin–orbit coupling, a Hubbard U or long-range dispersion forces. Here r²SCAN relaxes each crystal first and searches its magnetic orders. r²SCAN0 then relaxes it again on a coarser k-mesh, and its energy is corrected to the usual mesh by the change that r²SCAN shows between the two. In HSE06, where we tested it, that leaves an error of about 2 meV per atom in an insulator, and up to 20 in a metal. Where both functionals give a crystal no moments and a gap of over 0.15 eV, and r²SCAN shows that the coarser mesh displaces its structure, that is corrected in the same way."}, "structure": {"origin_choice": 2, "cell": {"a": 4.829, "c": 10.451}, "sites": [["Hf", "4a", 0, 0.25, 0.125], ["Ge", "4b", 0, 0.25, 0.625], ["O", "16f", 0.171, 0.0175, 0.2933]], "relaxed_in": "r²SCAN0", "starting_structure": "a measured one from the Crystallography Open Database", "before_relaxation": {"space_group": "I4_1/a", "origin_choice": 2, "cell": {"a": 4.862, "c": 10.497}, "sites": [["Hf", "4a", 0, 0.25, 0.125], ["Ge", "4b", 0, 0.25, 0.625], ["O", "16f", 0.1739, 0.0178, 0.2919]]}}, "values": {"volume_Å3_per_atom": 10.15, "density_g_per_cm3": 8.59, "formation_energy_eV_per_atom": -2.892, "band_gap_eV": 7.58, "least_direct_gap_eV": 7.75, "magnetic_order": "none"}, "measured": ["Measured at an unlisted temperature: a = 4.862 Å and c = 10.497 Å (Ennaciri et al., Journal of the Less Common Metals, 1986; COD 1001684). The relaxed volume is 1.8% smaller. In the measured cell, the relaxed fractional coordinates put every atom within 0.02 Å of its measured place."], "notes_on_the_results": {"notes": ["Relaxed HfGeO₄: space group I4_1/a, 12 atoms in the primitive cell, 10.15 Å³ per atom, 8.59 g/cm³", "Neighbours: Hf has 8 O (4 at 2.12 and 4 at 2.24 Å) [HfO₈ triangular dodecahedron]. Ge has 4 O at 1.76 Å [GeO₄ tetrahedron, angles 104 to 122°]. O has 1 Ge at 1.76 Å and 2 Hf at 2.12 and 2.24 Å. The shortest Hf–Ge distance is 3.41 Å, Hf–Hf 3.56 Å and Ge–Ge 3.56 Å.", "Formation energy: −2.892 eV per atom, from hcp Hf (space group P6_3/mmc), Ge (space group Fd-3m) and O₂ molecules.", "Magnetism: no moments.", "r²SCAN had relaxed the crystal to 10.33 Å³ per atom.", "Band gap (r²SCAN0): 7.58 eV, indirect, from Γ to a point near k = (0.55, 0.13, 0.02). The least direct gap is 7.75 eV, at a point near k = (0.57, 0.11, 0.02). On this structure r²SCAN's gap is 5.16 eV, and its least direct gap is 5.29 eV. Here k is in the reciprocal axes of the conventional cell."]}, "run_times": {"this_calculation": ["r²SCAN single point, 4 runs (12 atoms): from 6 s (32 k-points) to 16 s (432 k-points) on 4 vCPUs, summing to 39 s.", "r²SCAN relaxation (12 atoms, 75 k-points, 5 steps): 4 s on 16 vCPUs (AMD EPYC).", "r²SCAN0 relaxation (12 atoms, 32 k-points, 5 steps): 69 s on 16 vCPUs (Intel Xeon).", "r²SCAN single point with band energies, 3 runs (12 atoms, 75 k-points): from 7 s (bands at 19 k-points) to 14 s (bands at 81 k-points) on 4 vCPUs (AMD EPYC), summing to 28 s.", "r²SCAN0 single point with band energies (12 atoms, 4×4×4 k-mesh, bands at 2 k-points): 18 s on 16 vCPUs (Intel Xeon).", "Together these used 29 vCPU-minutes."]}}